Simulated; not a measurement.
{"formula": "Cs5Rb3Cl8", "space_group": "R-3m", "property": "refractive index and optical absorption", "method": {"name": "r²SCAN+rVV10 by independent particles, moved to HSE06's gap, without excitons, local fields, phonons or spin–orbit coupling", "program": "dft", "known_error": "In our tests on 54 crystals with direct gaps over 1.2 eV, it missed the refractive index measured below the gap by 3% on average, while Abbe numbers were about a quarter too high, and absorption near the edge was often only half the measured."}, "notes": ["The onsets rest on HSE06's gap, which is too narrow in such halides, and leave out excitons, which lower a real edge and so take back part of that error. In our tests on five, that gap lay from 1.5 eV under the measured edge of absorption to 0.3 above it.", "The remaining notes are on the crystal's structure and ground state.", "The gap of a halide in r²SCAN+rVV10 is typically 25 to 35% too narrow, by our tests."], "caution": "Some of these results are doubtful; see the notes after them.", "values": {"refractive_index_at_long_wavelengths": 1.57, "electronic_permittivity": 2.45, "refractive_index_at_589_nm": 1.58, "birefringence_at_long_wavelengths": 0.001, "birefringence_at_589_nm": 0.001, "abbe_number": 49, "onset_of_direct_absorption_at_1_per_μm_eV": 6.31, "onset_above_band_gap_eV": 0.12, "onset_of_direct_absorption_at_10_per_μm_eV": 6.86, "direct_absorption_at_589_nm_per_μm": 0, "efficiency_of_an_ideal_solar_cell_0.5_μm_thick_by_direct_absorption_percent": 0.0}, "structure": {"cell": {"a": 9.579, "c": 23.584}, "sites": [["Cs", "3a", 0, 0, 0], ["Cs", "3b", 0, 0, 0.5], ["Cs", "9d", 0.5, 0, 0.5], ["Rb", "9e", 0.5, 0, 0], ["Cl", "6c", 0, 0, 0.2553], ["Cl", "18h", 0.1629, 0.8371, 0.5871]], "relaxed_in": "r²SCAN+rVV10", "starting_structure": "a calculated one from the Alexandria database"}, "ground_state": {"method": "r²SCAN+rVV10", "program": "dft", "energy_above_hull_meV_per_atom": 31, "magnetic_order": "none"}, "notes_on_the_results": {"notes": ["Every transition is moved up by 0.82 eV, which makes the least direct gap 6.20 eV, as in HSE06. That is also its band gap.", "The transition across r²SCAN+rVV10's least direct gap, at Γ, is allowed: its Kane energy 2|p|²/m is 1.04 eV, as a mean over polarisations (1.1 across c and 0.88 along c). That is summed over the 3 transitions within about 0.03 eV of the lowest. Another strong transition lies only 0.12 eV higher, and isn't counted.", "The polarisations' onsets lie close together: their spread, from where one reaches 1 per μm to where all do, is 0.01 eV.", "Up to 13 eV, the mean ε₂, smoothed by 0.1 eV, has peaks of 2.6 at 8.9 eV, 3.7 at 10.3 eV and 2.7 at 11.4 eV.", "Spin–orbit coupling, which is left out, narrows the band gap by 0.06 eV, and may move the onsets by as much."]}, "run_times": {"this_property": ["HSE06 single point (16 atoms, 2×2×2 k-mesh): 10 s on 16 vCPUs (AMD EPYC).", "r²SCAN+rVV10 single point with independent-particle optics (16 atoms, 3×3×3 k-mesh, 169 bands, k·p interpolation between the k-points): 48 s on 4 vCPUs (AMD EPYC).", "r²SCAN+rVV10 single point with independent-particle optics (16 atoms, 3×3×3 k-mesh, 1 k-point for the optics, 55 empty bands): 35 s on 4 vCPUs (AMD EPYC).", "Together these used 8.2 vCPU-minutes."]}}